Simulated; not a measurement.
{"formula": "Li2CaMg2Si2", "space_group": "R-3m", "property": "relaxed structure and formation energy", "method": {"name": "r²SCAN", "program": "dft", "known_error": "On alloys and other crystals with few anions or none in our tests, it missed measured formation enthalpies by 0.05 eV per atom and volumes by 1.5% on average. Its competing phases and elements may have used any of our builds. Put on one zero, their energies agreed within 0.13 meV per atom in nine of ten, but about one magnetic run in fifty ended in another state."}, "notes": ["A learned potential took the relaxation's first steps, and DFT finished it. No distortion of lower symmetry was looked for, except any that an order of spins or orbitals brings, so the crystal may be unstable against one.", "The hull is built from a list of measured and predicted phases of these elements, in the same method. Most of those were relaxed by a learned potential and then loosely by DFT, which in a few left the potential's cell as it was.", "The formation energy is relative to bcc Li, fcc Ca, hcp Mg and diamond Si.", "Our list of phases has no other structure of this formula, so none was compared."], "caution": "Some of these results are doubtful; see the notes after them.", "values": {"formation_energy_eV_per_atom": -0.361, "energy_above_hull_meV_per_atom": 15, "cohesive_energy_eV_per_atom": 2.93, "band_gap_eV": 0.05, "gap_is_direct": false, "least_direct_gap_eV": 1.08, "density_g_per_cm3": 1.9, "volume_Å3_per_atom": 19.78, "magnetic_order": "none", "dimensions_of_bonding": 3, "is_polar": false, "nearest_neighbours_Å": {"Li–Si": 2.58, "Mg–Si": 2.77, "Ca–Mg": 3.2}, "neighbours": {"Li": "3 Si at 2.58 Å, 3 Mg at 2.86 Å and 3 Ca at 3.25 Å", "Ca": "2 Mg at 3.20 Å, 6 Li at 3.25 Å and 6 Si at 3.28 Å", "Mg": "4 Si (1 at 2.77 and 3 at 2.84 Å), 3 Li at 2.86 Å, 3 Mg at 3.04 Å and 1 Ca at 3.20 Å", "Si": "3 Li at 2.58 Å, 4 Mg (1 at 2.77 and 3 at 2.84 Å) and 3 Ca at 3.28 Å"}, "lowest_mixture_of_other_formulas": [{"formula": "Li2MgSi", "space_group": "P6_3mc", "share_of_atoms": 0.571, "formation_energy_eV_per_atom": -0.28, "structure_is_from": "our own calculations"}, {"formula": "CaMgSi", "space_group": "Pnma", "share_of_atoms": 0.429, "formation_energy_eV_per_atom": -0.503, "structure_is_from": "the Materials Project"}], "energy_above_that_mixture_meV_per_atom": 15}, "structure": {"cell": {"a": 4.471, "c": 23.99}, "sites": [["Li", "6c", 0, 0, 0.4155], ["Ca", "3a", 0, 0, 0], ["Mg", "6c", 0, 0, 0.1333], ["Si", "6c", 0, 0, 0.249]], "relaxed_in": "r²SCAN", "before_relaxation": {"source": "a calculated one, made by putting other elements into a structure from the Materials Project or the Crystallography Open Database and relaxing it with the learned potential PET-OMat", "space_group": "R-3m", "cell": {"a": 4.477, "c": 24.066}, "sites": [["Li", "6c", 0, 0, 0.4148], ["Ca", "3a", 0, 0, 0], ["Mg", "6c", 0, 0, 0.1333], ["Si", "6c", 0, 0, 0.2497]]}}, "notes_on_the_results": {"notes": ["With a gap as narrow as this crystal's, r²SCAN can put the wrong valley lowest, as it does in Ge.", "No moments survive from a start with parallel spins.", "The band gap is indirect, from Γ to the zone-boundary point k = (0, 0.5, 1). The least direct gap lies at Γ. Here k is in the reciprocal axes of the conventional cell.", "In r²SCAN, a gap as narrow as this crystal's is often half the real one, or less."]}, "run_times": {"relaxation_and_ground_state": ["The learned potential PET-MAD, first guess at the structure, which DFT may not use (7 atoms): 13 s on 4 vCPUs (AMD EPYC).", "r²SCAN single point, 4 runs (7 atoms): from 9 s (64 k-points, spin-polarised) to 18 s (784 k-points) on 4 vCPUs (Intel Xeon), summing to 48 s.", "r²SCAN relaxation (7 atoms, 338 k-points, 5 steps): 19 s on 4 vCPUs (Intel Xeon).", "r²SCAN single point with band energies, 2 runs (7 atoms, 392 k-points): 11 s (bands at 9 k-points) and 25 s (bands at 180 k-points) on 4 vCPUs (Intel Xeon).", "Together these used 7.7 vCPU-minutes."]}}